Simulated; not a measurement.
{"formula": "GaAlSb2", "space_group": "R3m", "property": "point defect", "of": {"defect": "Sb on Al's site"}, "method": {"name": "HSE06 supercell at one k-point, with the atoms held where r²SCAN+rVV10 left them after a search in PBEsol, and corrected for its size", "program": "VASP 6.6.1, with our DFT code for the band gap and the permittivities, and pydefect 0.10.1 for the correction", "known_error": "This sort of defect wasn't checked systematically, but donors' levels deeper than 0.1 eV were 0.3 eV from measured ones on average, and anion vacancies' 0.5 eV."}, "notes": ["Charges from +2 to −2 were calculated, in a supercell of 48 atoms whose images lie 11.5 Å apart. There, at one mean-value k-point, away from Γ, VASP relaxed 17 defect structures with PBEsol, and then, with r²SCAN+rVV10, the best at each charge that the defect held. A relaxation stops, often at its first step in the second functional, once it is predicted to gain under 4 meV more in the first or 8 meV in the second, and that gain is counted. One that runs out of steps may have up to 50 meV left. The size correction (after Kumagai and Oba) uses a static permittivity of 13.6 to 13.8 by axis.", "Only the nearest neighbours are listed, so longer bonds may be left out.", "The remaining notes are on the crystal's structure and ground state.", "Without spin–orbit coupling, a narrow gap in r²SCAN+rVV10 of a compound of Sb, Te, Hg or Tl can be too wide as well as too narrow.", "With spin–orbit coupling a gap in r²SCAN+rVV10 is usually too narrow, so it needn't be nearer the real one than the gap without."], "structure": {"cell": {"a": 4.338, "c": 21.234}, "sites": [["Ga", "3a", 0, 0, 0], ["Al", "3a", 0, 0, 0.4997], ["Sb", "3a", 0, 0, 0.1246], ["Sb", "3a", 0, 0, 0.6253]], "relaxed_in": "r²SCAN+rVV10", "starting_structure": "a calculated one from the Materials Project"}, "values": {"host_band_gap_eV": 1.05, "stable_charges": [2, 1, 0], "transition_levels": [{"charges": "+2/+1", "above_valence_band_eV": 0.57, "below_conduction_band_eV": 0.48}, {"charges": "+1/0", "above_valence_band_eV": 0.95, "below_conduction_band_eV": 0.1}]}, "ground_state": {"method": "r²SCAN+rVV10", "program": "our DFT code", "energy_above_hull_meV_per_atom": 3, "magnetic_order": "none"}, "notes_on_the_results": {"notes": ["VASP then ran HSE06 on five of the defect's structures and on the perfect cell, with the atoms held. Those are the states that were stable in r²SCAN or might become so, and the hybrid hasn't tested any other charge. The valence-band top is the perfect cell's highest level, moved by r²SCAN's step from its k-point to the true top, and the gap of 1.0 eV is HSE06's by our DFT code. These values leave out spin–orbit coupling, which narrows the ground state's gap by 0.21 eV.", "As the Fermi level rises through the gap, the defect's charge goes from +2 to +1, then 0. (+2/+1) lies 0.57 eV above the valence-band top and 0.48 eV below the conduction-band bottom. (+1/0) lies 0.95 eV above the valence-band top and 0.10 eV below the conduction-band bottom. No negative state was found to be stable in the gap (though the crossing (0/−1) lies only 0.39 eV inside the conduction band).", "Counting from the valence-band top, the study from r²SCAN+rVV10's energies, in the same gap, has (+2/+1) at 0.46 eV; (+1/0) at 0.86 eV.", "At a charge of +2, it has 4 Sb at 2.84 Å, where Al had 4 Sb at 2.66 Å. At a charge of +1, with one unpaired electron and 84% of the atoms' spin on five Sb, it has 4 Sb at 2.88 to 2.91 Å, where Al had 4 Sb at 2.66 Å. At a charge of 0, it has 3 Sb at 2.82 Å, 2 Al at 3.27 to 3.30 Å and 1 Ga at 3.35 Å, where Al had 4 Sb at 2.66 Å (of which 1 Sb is now 3.80 Å away), and lies 1.6 Å off the site."]}, "run_times": {"this_property": ["Our DFT code, r²SCAN single point, 2 runs (4 atoms): 5 s (108 k-points) and 8 s (392 k-points) on 4 vCPUs (AMD EPYC).", "Our DFT code, r²SCAN single point with band energies, 4 runs (4 atoms, 196 k-points): from 6 s (bands at 4 k-points) to 12 s (bands at 98 k-points) on 4 vCPUs, summing to 32 s.", "Our DFT code, HSE06 single point with band energies (4 atoms, 108 k-points, bands at 1 k-point): 20 s on 16 vCPUs (AMD EPYC).", "Our DFT code, r²SCAN DFPT Γ-point phonons, permittivity and Born charges with their ground state (4 atoms, 392 k-points, further k-points of its own for the field's response): 2.6 min on 4 vCPUs (Intel Xeon 6975P-C).", "pydefect, finite-size charge corrections, 22 runs: 2 to 3 s each on 4 vCPUs, summing to 47 s.", "Its runs, timed or not, include those on the perfect crystal, and the semilocal search for the defect's structures."]}}